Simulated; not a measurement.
{"film": "amorphous In–Ga–Zn oxide (In:Ga:Zn = 4:2:3)", "defect": "one H in an oxygen vacancy", "method": "Plane-wave PAW DFT in VASP 6.6.1, with the potentials In_d, Ga_d_GW, Zn, O and H, at 450 eV, in a periodic amorphous cell of about 72 metal atoms, made self-consistent at the one k-point (¼, ¼, ¼). Each run begins with a rough one in PBEsol, which in a charged cell gives a BRMIX warning, as it starts from neutral atoms. Every run is a single point at a structure that r²SCAN relaxed in our DFT code, in a cell that a learned potential had quenched. A defect's structure is a minimum from a search about one site. It needn't be the lowest there, nor its charge the stable one. The cell has one defect for about 100 O, and a uniform background cancels any charge. Its O are matched to the perfect film's by the least movement, which also names any vacant site, and a distance from the defect is from the nearest of that site and its H. r²SCAN and LAK are meta-GGAs, and HSE06 is a screened hybrid. A shift is a core electron's binding energy, as XPS sees it, less its element's mean in the perfect cell. An initial-state shift has no hole, and is that of the depth of r²SCAN's 1s level, for the metals too. A shift with the hole comes from the cost in total energy of taking an electron from one atom's O 1s, In 3d, Ga 2p or Zn 2p shell and out of the cell, while the valence electrons relax, without spin, and the atoms and the other core electrons are held. That cost less the 1s level's depth is set against its mean over eight O, or two atoms of that metal, drawn at random from the perfect cell, and the difference is added to the initial-state shift. A defect's cell is aligned with the perfect one on the levels of the half of the atoms that lie furthest from the defect. The atoms described are any hydroxyl's O, the nearest metal to any H on metal and, where electrons are trapped, the nearby metal or pair of metals whose spheres gain most s electrons in r²SCAN. Beside an H, those must also match the metals that hold the electrons in our DFT code. If that leaves no O or no metal, the most changed one is added, which is that within 4 Å whose 1s level the defect moves most, up or down. In, Ga and Zn count as bonded to O within 2.65, 2.35 and 2.5 Å, and to H within 2.45, 2.2 and 2.25, and H to O within 1.3.", "film's_making": "The film is modelled by 6 cubic, periodic and stoichiometric cells of 168 atoms, with no surface and no hydrogen of their own. A learned potential cooled each from a melt, at 10 K/ps from 1,900 to 700 K, at no pressure. 2 more of this film's cells were dropped for beginning to crystallise. r²SCAN relaxed the cells to zero pressure, though a cube keeps a shear stress of about 1 GPa, and aged them: it put a vacancy (neutral, and +2) or a proton at each O, or a hydride beside each metal atom, relaxed, undid that and relaxed again, and kept any form that was over 0.04 eV lower with no O–O or metal–metal bond. A wider search can still find lower ones. A sputtered or ALD film isn't made so, and its structure may differ.", "known_errors": "An initial-state shift can have the wrong sign beside a defect: in our first 450 or so defects, r²SCAN's hole added 0.4 to 1.0 eV at a hydroxyl, and took 0.3 to 1.0 eV from a metal with trapped electrons, 0.2 ± 0.1 from a hydride's metal and 0.1 ± 0.2 from an O beside a vacancy. Beside a charged defect that was alone, with no free carriers, the shifts would be roughly 0.2 eV higher for each positive charge and lower for each negative one, which can be 100% of them, and that isn't added. The few drawn atoms leave the zero of the shifts with a hole unsure by about 0.04 eV, or 8% of a shift of 0.5 eV. In five defects' cells, a cutoff of 600 eV or four k-points moved r²SCAN's shifts by at most 0.01 eV, or 2% of their mean size. Between gases, such shifts were within about 5% of those of PySCF with all electrons, though each metal had only two or three gases. No larger cell was tried, and no second code has repeated a film.", "lab_check": "Against hydroxyls' measured O 1s shifts in eight crystalline hydroxides and oxyhydroxides, r²SCAN's were 14% (0.16 eV) off on average, mostly too small, which passes our bar of 25%. LAK's and HSE06's were 12% off. In amorphous InGaZnO₄, ZnGa₂O₄ and ZnAl₂O₄, seven separations of O 1s from a metal's line, less the same in that metal's own oxide, were 92% (0.23 eV) off in r²SCAN, which misses that bar, though the sources themselves scatter by 0.1 to 0.3 eV. The shifts of metal–metal bonds in GaSe and InSe had the right sign and were 33% too small, but are too few for a test. No shift at a vacancy or a hydride was checked.", "series": "XPS shifts: single H atoms in oxygen vacancies in amorphous In–Ga–Zn oxide (In:Ga:Zn = 4:2:3)", "cell": {"name": "cell 4, site 132", "atoms_with_no_defect": "In32 Ga16 Zn24 O96", "side_Å": 12.96, "film's_density_g/cm³": 6.04}, "charge": "−1", "hydrogen_is": "H on metal", "metals_about_the_vacant_site_in_the_perfect_film": "In3Zn", "atoms_within_4_Å_of_the_defect_or_described_below,_by_their_numbers_in_this_cell,_xyz_in_Å": "the vacant site: -3.03 0.81 1.52; H 167: 0.00 0.00 0.00; Zn 53: -0.54 0.79 -1.30; In 0: -1.48 1.24 2.49; In 6: 1.26 -1.58 0.35; In 4: -5.07 0.38 2.06; In 24: -2.27 -1.16 0.99; In 21: -3.73 1.74 -0.56; O 147: -2.96 3.07 0.78; O 100: 1.87 0.02 1.64; O 121: -0.48 -2.16 1.26; O 92: -2.67 -0.01 -0.88; Zn 63: 1.64 1.80 0.87; O 118: 1.54 1.78 -1.15; O 152: -0.36 -0.61 -2.62; O 156: -4.90 2.09 3.07; O 112: -4.46 -1.55 1.57; O 86: -0.14 2.49 1.41; Zn 48: -3.60 3.48 2.55; O 154: -5.71 1.27 0.07; O 119: -2.28 2.76 3.83; O 145: -2.31 -1.90 3.04; O 144: 2.89 -1.22 -0.98; O 109: -1.04 2.70 -1.77; O 91: 0.92 -3.36 -0.79; In 2: 3.28 0.74 -1.48; O 73: -5.05 -0.79 4.15; In 8: -2.34 -1.55 -2.42; O 146: -2.44 -2.77 -0.52; Ga 41: -4.03 -2.22 3.50; O 114: -0.23 0.15 4.00; In 23: -1.15 3.93 0.02; In 31: 1.61 -1.00 3.48; Zn 67: 1.09 -0.28 -3.84", "about_this_form": ["A wider search in r²SCAN has since found a lower form at this site and charge.", "In r²SCAN this form's highest filled level lies over the conduction edge or within 0.3 eV of it, so in a larger cell the band may take its electrons.", "Its H is bonded as at charge +1, and metals nearby trap the two further electrons. Except in Ga-rich films with no In, such forms nearly always lie over their site's form at +1 in HSE06, even with the Fermi level at the conduction edge."], "atoms": [{"line": "O 1s of atom 121", "is": "the most changed O within 4 Å", "neighbours_(and_how_many_O_each_metal_has)": "In at 2.05 Å (5 O), In at 2.06 Å (5 O), In at 2.14 Å (5 O)", "from_the_defect_Å": 2.54, "in_the_perfect_film": "Zn at 2.05 Å (5 O), In at 2.12 Å (6 O), In at 2.14 Å (5 O), In at 2.38 Å (5 O)", "moved_from_there_Å": 2.01, "initial-state_shift_in_r²SCAN_eV": -1.42, "of_which_the_change_from_the_perfect_film_eV": -1.18, "shift_with_the_hole_eV": {"r²SCAN": -1.69, "LAK": -1.75, "HSE06": -1.75}}, {"line": "Zn 2p of atom 53", "is": "the nearest metal to an H on metal", "neighbours": "O at 1.93, 2.03, 2.31 and 2.31 Å; H at 1.61 Å; nearest metal In at 3.16 Å", "from_the_defect_Å": 1.61, "in_the_perfect_film": "O at 1.97, 2.04, 2.05, 2.26 and 2.26 Å; nearest metal In at 3.15 Å", "moved_from_there_Å": 0.21, "initial-state_shift_in_r²SCAN_eV": 0.05, "of_which_the_change_from_the_perfect_film_eV": 0.16, "shift_with_the_hole_eV": {"r²SCAN": -0.34, "LAK": -0.32, "HSE06": -0.39}}, {"line": "In 3d of atom 0", "is": "a metal with a share of the trapped electrons", "neighbours": "O at 2.13, 2.17 and 2.25 Å; nearest metal In at 2.95 Å", "from_the_defect_Å": 1.88, "in_the_perfect_film": "O at 2.06, 2.12, 2.14, 2.20 and 2.38 Å; nearest metal In at 3.20 Å", "moved_from_there_Å": 0.32, "s_electrons_gained_in_r²SCAN": 0.18, "initial-state_shift_in_r²SCAN_eV": 0.18, "of_which_the_change_from_the_perfect_film_eV": -0.01, "shift_with_the_hole_eV": {"r²SCAN": -0.52, "LAK": -0.51, "HSE06": -0.56}}], "other_atoms_within_4_Å": {"columns": "the atom (and its neighbours), its distance from the defect in Å, its initial-state shift in r²SCAN, and the change in that from the perfect film, in eV", "rows": ["In 6 (5 O and 1 H, was 5 O) 2.05 -0.77 -0.62", "In 4 (5 O, was 6 O) 2.16 0.33 0.64", "In 24 (5 O, was 6 O) 2.18 -0.24 0.31", "In 21 (4 O, was 5 O) 2.38 0.10 0.32", "O 147 (In2Zn) 2.38 -0.14 0.41", "O 100 (In2Zn2) 2.49 -0.60 -0.09", "O 92 (In3Zn) 2.56 0.04 0.42", "Zn 63 (5 O) 2.59 -0.36 -0.06", "O 118 (In2Zn2) 2.62 0.07 -0.19", "O 152 (InZn2, was In2Zn2) 2.71 -0.84 -0.31", "O 156 (InGaZn) 2.75 0.09 0.44", "O 112 (In3Ga) 2.76 0.35 0.23", "O 86 (In2Zn2) 2.87 -0.42 -0.15", "Zn 48 (4 O) 2.92 -0.35 0.27", "O 154 (In2Zn2) 3.08 0.69 0.33", "O 119 (In3Zn) 3.11 -0.11 0.07", "O 145 (In2Ga) 3.18 -0.76 -0.47", "O 144 (In2Ga) 3.28 0.17 -0.12", "O 109 (In3Zn) 3.39 0.23 0.15", "O 91 (In3) 3.57 -0.61 -0.44", "In 2 (5 O) 3.67 -0.18 -0.14", "O 73 (In2Ga2) 3.68 0.26 0.07", "In 8 (6 O) 3.71 -0.35 0.00", "O 146 (In3Zn) 3.73 -0.18 -0.44", "Ga 41 (5 O) 3.75 -0.27 -0.07", "O 114 (In4) 3.80 0.19 -0.41", "In 23 (6 O) 3.94 -0.13 0.09", "In 31 (6 O) 3.96 -0.07 -0.10", "Zn 67 (4 O) 4.00 -0.13 -0.06"]}, "initial-state_shifts_in_r²SCAN_of_the_cell's_95_O": {"mean_change_from_the_perfect_film_of_the_18_within_4_Å_eV": -0.09, "greatest_eV": {"here": 0.96, "at_the_same_sites_in_the_perfect_film": 0.89}, "number_over_+0.8_eV": {"here": 1, "at_the_same_sites_in_the_perfect_film": 2}}, "rough_addition_to_the_shifts_beside_the_defect_if_it_were_alone,_with_no_background_or_free_carriers,_as_a_point_charge_in_the_film's_calculated_static_permittivity_eV": -0.2, "mean_seconds_for_one_hole_on_16_vCPUs,_with_the_last_two_starting_from_r²SCAN's_orbitals": {"the start in PBEsol": 298, "r²SCAN": 496, "LAK": 668, "HSE06": 3281}, "run_times": ["r²SCAN ground state, with core levels and field gradients, in VASP, 2 runs (168 atoms): 431 to 857 s each on 16 vCPUs (AMD EPYC, Intel Xeon).", "single points with a core hole in r²SCAN, then LAK, then HSE06, in VASP, 3 runs (168 atoms): 3,959 to 5,326 s each on 16 vCPUs (AMD EPYC, Intel Xeon).", "LAK ground state, with core levels and field gradients, in VASP (168 atoms): 1,005 s on 16 vCPUs (AMD EPYC).", "HSE06 ground state, with core levels and field gradients, in VASP (168 atoms): 3,086 s on 16 vCPUs (AMD EPYC)."]}